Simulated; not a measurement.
{"formula": "Sc2MnRu5B2", "space_group": "P4/mbm", "property": "magnetocrystalline anisotropy and orbital moments", "method": {"name": "r²SCAN with spin–orbit coupling, in the projected form, by second variation, summed by tetrahedra, without the spins' canting", "program": "dft", "known_error": "On 20 ferromagnetic metals in our tests, given their measured structures and orders, it had the measured easy direction for 16 and the anisotropy constant within a factor of two for 10, but another order can reverse its sign. r²SCAN has no unique form for spins that can tilt. On 60 random magnets with small cells, in the DFT code but with smearing, older PAW data and coarser k-meshes, the spin–orbit part in its multicollinear form, which we trust less, differed from the projected form's by a median of 21%, and had the other sign for 6."}, "notes": ["The anisotropy is for 0 K, and includes the dipolar energy. We haven't tested the orbital moments against measurements.", "An element's sites are numbered as they come in the structure.", "The remaining notes are on the crystal's structure and ground state.", "r²SCAN can give a metal moments that are too large, or that the real one lacks, and can choose the wrong order."], "values": {"anisotropy_constant_MJ_per_m3": -0.15, "anisotropy_energy_meV_per_magnetic_atom": -0.12, "easy_plane_at_right_angles_to": "c", "direction_is_clear_of_the_k_point_error": true, "spin_magnetisation_T": 0.18, "orbital_moments_μB": {"spins along c": {"Mn": 0.018, "Ru1": 0.007, "Ru2": 0.024, "B": -0.001}, "spins along a": {"Mn": 0.022, "Ru1": 0.014, "Ru2": 0.024, "B": -0.002}}}, "structure": {"cell": {"a": 9.279, "c": 3.021}, "sites": [["Sc", "4g", 0.1744, 0.6744, 0], ["Mn", "2a", 0, 0, 0], ["Ru", "2c", 0, 0.5, 0.5], ["Ru", "8j", 0.0717, 0.2137, 0.5], ["B", "4g", 0.3753, 0.8753, 0]], "relaxed_in": "r²SCAN", "starting_structure": "a calculated one from the Alexandria database"}, "ground_state": {"method": "r²SCAN", "program": "dft", "energy_above_hull_meV_per_atom": 0, "magnetic_order": "ferromagnetic"}, "notes_on_the_results": {"notes": ["Spin–orbit coupling is added to the collinear state by second variation. In r²SCAN the spin moments within atomic spheres are Mn 3.16, Ru1 −0.18, Ru2 −0.17 μB.", "The spins lie in the plane at right angles to c. Along c they cost 0.119 meV per magnetic atom more, so K = −0.147 MJ/m³, to within about 0.033 from the k-points and how they are summed.", "In meV per magnetic atom, the energy along a less that along c is made of −0.227 from spin–orbit coupling in second variation with smearing, +0.054 from removing the smearing and +0.054 from the dipolar fields between the atoms (without a sample's shape). Half the change in each element's spin–orbit energy is Sc −0.022, Mn +0.050, Ru −0.243, B +0.000. That splits what two elements cause together equally between them, and would add up to the first part if second order were exact.", "Orbital moments are means over a site's atoms, projected on orthogonalised (Löwdin) atomic orbitals, in second variation, and positive where parallel to the atom's spin.", "The anisotropy field 2|K|/M would be 2.02 T, but no field, magnetic hardness or energy product is given as a value where μ₀M is under 0.2 T.", "The dipolar part is summed over the spin density of the run without spin–orbit coupling. It leaves out each atom's field on itself, taking an atom to be all the points that lie nearest to it. With touching spheres as the atoms, it would be +0.053 meV per magnetic atom, in place of +0.054.", "In its projected form, r²SCAN sees the spin density only along the direction that is being tested, so a tilt of the spins away from that direction has no exchange field. Symmetry lets the spins cant when they lie along some of these directions. The projected form leaves out the energy of that canting, which can exceed the whole anisotropy, and reverse its sign.", "The finest k-mesh has 4,374 points. The directions' energies are summed on it by tetrahedra, which have no smearing but converge more slowly with the k-mesh. The density, the spin and orbital moments and the elements' shares have a Gaussian smearing of 0.1 eV. The PAW data and the cutoff, of 528 eV, are the defaults of the DFT code."]}, "run_times": {"this_property": ["r²SCAN single point (20 atoms, 162 k-points, spin-polarised): 19 s on 8 vCPUs (Intel Xeon).", "NumPy and SciPy, dipolar sum over the spin density: 8 s on 8 vCPUs (Intel Xeon).", "r²SCAN single point with force-theorem magnetic anisotropy, continued from the converged state, 2 runs (20 atoms, 162 k-points, spin-polarised): 3.8 min (1,296-point k-mesh for the non-self-consistent bands) and 6.7 min (4,374-point k-mesh for the non-self-consistent bands) on 8 vCPUs (Intel Xeon).", "Together these used 87 vCPU-minutes."]}}